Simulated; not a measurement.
{"formula": "CuAsO3", "space_group": "R-3", "property": "electric field gradients and quadrupole couplings", "method": {"name": "r²SCAN", "program": "dft", "known_error": "In our tests on 74 crystals, 83 quadrupole couplings of various elements lay typically 10% from the measured ones, and within 25% four times in five, though small ones can be far off."}, "notes": ["The gradients are for atoms at rest. Vzz is the tensor's principal value of largest size. A coupling is the size of eQVzz/h, for the isotope's tabulated quadrupole moment Q (Stone, IAEA, INDC(NDS)-0833, 2021).", "The remaining notes are on the crystal's structure and ground state.", "r²SCAN binds monovalent Cu in oxides too weakly against divalent Cu and the metal, by about 0.1 eV for each Cu atom in our test against measurement. So it makes Cu₂O unstable against CuO and Cu, though the real one is stable.", "r²SCAN puts Cu's and Ag's filled d levels too high, so such a compound's gap is typically 0.8 to 1.5 eV too narrow, and can close."], "caution": "Some of these results are doubtful; see the notes after them.", "structure": {"cell": {"a": 4.955, "c": 14.847}, "sites": [["Cu", "6c", 0, 0, 0.1187], ["As", "6c", 0, 0, 0.3359], ["O", "18f", 0.0039, 0.3807, 0.93]], "relaxed_in": "r²SCAN", "starting_structure": "a calculated one from the Open Quantum Materials Database"}, "values": {"sites": {"Cu": {"Vzz_1e21_V_per_m2": 2.73, "asymmetry": 0.0, "Vzz_axis": "along c", "isotope": "63Cu", "quadrupole_coupling_size_MHz": 14.5, "highest_NQR_line_MHz": 7.26}, "As": {"Vzz_1e21_V_per_m2": 1.83, "asymmetry": 0.0, "isotope": "75As", "quadrupole_coupling_size_MHz": 13.8, "highest_NQR_line_MHz": 6.89}, "O": {"Vzz_1e21_V_per_m2": -11.4, "asymmetry": 0.76, "isotope": "17O", "quadrupole_coupling_size_MHz": 7.05, "highest_NQR_line_MHz": 1.94}}}, "ground_state": {"method": "r²SCAN", "program": "dft", "energy_above_hull_meV_per_atom": 141, "magnetic_order": "none"}, "notes_on_the_results": {"notes": ["By Löwdin's projections, Cu's d orbitals hold 9.81 electrons, and dxy + dx²−y² − (dxz + dyz)/2 − dz² is −0.08, with z along the axis of Vzz. These counts move charge from anions to cations, so they compare only between sites with like neighbours, and to about 0.03 electron. A positive imbalance makes Vzz more positive, but uneven p orbitals, which aren't counted, often outweigh it.", "At As and O, a coarser mesh of k-points may change the gradient by up to a quarter, or by 0.04 × 10²¹ V/m² where it is small.", "The remaining notes are on the crystal's structure and ground state.", "Learned potentials relaxed some other structures of this formula and put them higher, and DFT didn't calculate them, so one may still be lower."]}, "run_times": {"this_property": ["r²SCAN single point with electric field gradients, 2 runs (10 atoms): 15 s (2,000 k-points) and 24 s (17×17×17 k-mesh) on 16 vCPUs (AMD EPYC).", "r²SCAN single point (10 atoms, 800 k-points): 25 s on 4 vCPUs (AMD EPYC).", "Together these used 12 vCPU-minutes."]}}